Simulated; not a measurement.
{"formula": "CsPbBr3", "space_group": "Pnma", "property": "lattice thermal conductivity", "of": {"temperature_K": 300}, "method": {"name": "the phonons' Boltzmann equation with three-phonon, four-phonon and isotope scattering, and wave-like tunnelling between branches, on forces from r²SCAN+rVV10", "program": "The DFT code, phono3py 4.13 and FourPhonon 1.3, with our own scripts for the force constants", "known_error": "In our tests near 300 K, some in PBEsol, crystals that were too anharmonic for this method or had imaginary modes came out at 0.3 to 4 times the measured value."}, "notes": ["The crystal is taken as perfectly ordered, and any mixing of its elements on one kind of site, as in a solid solution, would usually lower the conductivity, and greatly if their masses differ widely.", "An element's sites are numbered in the order in which the structure lists them.", "Wavevectors q are in the reciprocal axes of the conventional cell.", "The vibrations are calculated without spin–orbit coupling, which can shift them with such heavy atoms.", "The remaining notes are on the crystal's structure and ground state.", "Without spin–orbit coupling, the gap in r²SCAN+rVV10 of a halide of Tl or Pb is typically about 10% too narrow.", "With spin–orbit coupling a gap in r²SCAN+rVV10 is usually too narrow, so it needn't be nearer the real one than the gap without."], "caution": "Some of these results are doubtful; see the notes after them.", "structure": {"cell": {"a": 9.678, "b": 4.562, "c": 16.691}, "sites": [["Cs", "4c", 0.088, 0.25, 0.171], ["Pb", "4c", 0.3379, 0.25, 0.9375], ["Br", "4c", 0.1969, 0.25, 0.7873], ["Br", "4c", 0.3373, 0.25, 0.5011], ["Br", "4c", 0.4684, 0.25, 0.1151]], "relaxed_in": "r²SCAN+rVV10", "starting_structure": "a calculated one from the Materials Project"}, "values": {"conductivity_W_per_m_K": null}, "ground_state": {"method": "r²SCAN+rVV10", "program": "dft", "energy_above_hull_meV_per_atom": 0, "magnetic_order": "none"}, "notes_on_the_results": {"notes": ["The conductivity isn't settled, since in displacements as large as thermal motion's at 300 K the cubic forces are 31.3% of the harmonic ones, and we trust force constants of the lattice at rest only up to 30%. Its phonons' widths are on average 6.6% of their frequencies. The fitted force constants give no imaginary phonon.", "The solution itself came to 0.43 W/(m K), as a mean over directions. That and the figures below may be far off, and count as no values. In our tests, crystals that were too anharmonic mostly came out at 0.4 to 0.9 times their measured conductivities, but CuI at 4 times. The force constants were fitted to the forces in 70 randomly displaced supercells, with Born charges found by perturbation theory with r²SCAN.", "By direction, the solution came to 0.37 W/(m K) along a, 0.61 along b and 0.33 along c.", "The heat capacity is 1.11 MJ/(m³ K). In displacements as large as classical thermal motion's, the cubic forces are 31% of the harmonic ones. The strongest bonds set that figure, which says little of a loosely held atom. Over all the modes, most of which carry little heat, the phonons' widths are on average 6.6% of their frequencies. Four-phonon collisions make 13% of the scattering of those that carry the heat.", "Half of the heat is carried by phonons below 21 cm⁻¹, and nine tenths below 63, in a spectrum that reaches 154. Half is carried by free paths of over 8.5 nm, in modes that hold 1.2% of the heat capacity. Half is carried by phonons that are faster than 1.1 km/s, and half by those that live longer than 6.6 ps. These medians follow whichever modes still carry the heat, so more scattering can raise them.", "By frequency, 48% of the heat is carried below 20 cm⁻¹, and from there, in steps of 10 cm⁻¹, the shares are 18, 11, 8, 4, 2, 3 and 2%, with 4% above 90. By branch, counted from the lowest at each wavevector, the first 6 carry 20, 16, 15, 4, 9 and 3%, and the other 54 together 33%.", "These are the 8 modes with the largest shares of the heat on this mesh of 315 wavevectors, each with its number of equivalent wavevectors, its frequency, speed and lifetime, and their joint share: branch 3 at q = (0, 1/15, 0), ×2, 12 cm⁻¹, 2.4 km/s, 37 ps, 3.9%; branch 5 at q = (1/7, 1/15, 1/3), ×8, 23 cm⁻¹, 2.1 km/s, 7.7 ps, 2.4%; branch 3 at q = (1/7, 1/15, 0), ×4, 18 cm⁻¹, 2.4 km/s, 12 ps, 2.4%; branch 3 at q = (1/7, 0, 0), ×2, 11 cm⁻¹, 2.1 km/s, 27 ps, 2.3%; branch 5 at q = (0, 1/15, 1/3), ×4, 20 cm⁻¹, 2.2 km/s, 9.8 ps, 2.0%; branch 1 at q = (0, 1/15, 1/3), ×4, 11 cm⁻¹, 1.2 km/s, 29 ps, 1.9%; branch 5 at q = (1/7, 0, 1/3), ×4, 19 cm⁻¹, 2.0 km/s, 9.8 ps, 1.7%; branch 2 at q = (1/7, 1/15, 1/3), ×8, 13 cm⁻¹, 1.3 km/s, 15 ps, 1.7%. The modes nearest Γ also stand for the longer waves that the mesh misses, so their shares, and those of the lowest frequencies, depend on the mesh.", "It would be 11% higher without four-phonon scattering, the same with one isotope of each element, and the same by relaxation times, which treat every collision as resisting the flow. Tunnelling between modes gives 31% of it, or 0.14 W/(m K), which is left out of the shares of the heat above. Our own correction for the longest sound waves, which phono3py's mesh samples poorly, gives 8% of the conductivity. In grains of 100 nm, whose walls scatter every phonon, it is 0.39 W/(m K), or 91% as much. That includes 0.14 W/(m K) of tunnelling, which was calculated again with the walls' scattering added to the modes' widths. Of the heat in those grains, tunnelling aside, half is carried below 23 cm⁻¹ and nine tenths below 71, and the lowest three branches carry 46%. With tunnelling, the conductivity within such a grain is 0.33 W/(m K) along a, 0.55 along b and 0.30 along c. Tunnelling isn't calculated again for the mean values without four-phonon scattering and with one isotope of each element, but is held at 0.14 W/(m K).", "By the fitted force constants, the lowest optical mode at Γ is 21 cm⁻¹, moving the atoms mostly along a, with 52% of its kinetic energy on Pb and 40% on Br (21% on Br2 and 16% on Br3); and the lowest mode of the waves that double the cell, at q = (0, 0, 1/2), is 12 cm⁻¹, moving the atoms mostly along a, with 41% of its kinetic energy on Br (15% on Br2 and 14% on Br3), 38% on Pb and 21% on Cs. Under 40 cm⁻¹ the fit can be off by tens of cm⁻¹, and can hide a weak instability. A mode can be low because its atoms are heavy, so these shares needn't show which atom is held most loosely.", "At 300 K its phonons are strongly damped. Heat then also shifts their frequencies, which is left out, and can change the value by a third or more.", "A separate calculation of its harmonic spectrum, by frozen waves, found no imaginary mode at its own wavevectors.", "The remaining notes are on the crystal's structure and ground state.", "Another structure of this formula, a measured one (COD 4510745) in space group Pnma too but with its atoms arranged differently, lies 14 meV per atom above the crystal."]}, "run_times": {"this_property": ["Drawing of randomly displaced supercells: 2 s on 4 vCPUs (AMD EPYC).", "r²SCAN+rVV10 single point, 74 runs: from 7 s (60 atoms, 2 k-points) to 24 s (100 atoms, 3 k-points) on 16 vCPUs (AMD EPYC), summing to 17 min.", "r²SCAN DFPT permittivity and Born charges with their ground state (20 atoms, 16 k-points, further k-points of its own for the field's response): 25 s on 16 vCPUs (AMD EPYC).", "phono3py and FourPhonon, phonon Boltzmann transport with three-phonon scattering and randomly sampled four-phonon processes, after a fit of force constants to given forces (20 atoms, 315 three-phonon q-points): 3.0 min on 16 vCPUs (AMD EPYC).", "Together these used 5.5 vCPU-hours."]}}